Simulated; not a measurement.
{"formula": "Fe2VSn", "space_group": "Fm-3m", "property": "relaxed structure and ground state", "method": {"name": "r²SCAN", "program": "VASP 6.6.1", "in_general": "The crystal is relaxed with density functional theory in VASP, a plane-wave PAW code, using r²SCAN, a meta-GGA functional, with spin. DFT starts from a learned potential's guess (PET-MAD or PET-OMat) where that lies near the starting structure, and from the starting structure too where the guess goes far. A few collinear magnetic orders are tried wherever a moment survives, and the relaxation keeps the starting symmetry unless such an order lowers it. All this is at 0 K, for perfectly ordered crystals, without zero-point energy, spin–orbit coupling, a Hubbard U or long-range dispersion forces. VASP gives the energies, forces and stresses, and our own optimiser moves the atoms and the cell, with the stress corrected for the finite cutoff.", "caveats": ["Grey tin, the reference for Sn, really lies about 0.02 eV per atom below white tin, the metal (Mehl et al., arXiv:2010.07168), and r²SCAN makes that 0.13. So a metal's formation energy can be about 0.1 eV too high for each Sn atom, as our fit to measured intermetallics also finds, with a wide scatter. That changes its energy above competing phases only as far as elemental Sn is one of those competing phases.", "In our tests r²SCAN made most magnetic metals' net moments too large, a few by over half. A weak moment can be several times too large, and even a large one may not be real.", "r²SCAN puts the magnetic metals Cr, Fe and Co too low in energy beside many of their compounds, so one that has been made can seem unstable, most of all where that element is among its competing phases. In our tests, the formation energies of CoSb, Co₂P, Zr₂Co, HfCo₂, FeGe, FeSi and Cr₃Si lay about 0.1 to 0.2 eV per atom above measured ones, but those of Pt's alloys with Cr or Fe (CrPt₃, FePt, FePt₃ and Fe₃Pt) lay about as far below."]}, "notes": ["r²SCAN puts the magnetic metals Cr, Fe and Co too low in energy beside many of their compounds, so one that has been made can seem unstable, most of all where that element is among its competing phases. In our tests, the formation energies of CoSb, Co₂P, Zr₂Co, HfCo₂, FeGe, FeSi and Cr₃Si lay about 0.1 to 0.2 eV per atom above measured ones, but those of Pt's alloys with Cr or Fe (CrPt₃, FePt, FePt₃ and Fe₃Pt) lay about as far below. Grey tin, the reference for Sn, really lies about 0.02 eV per atom below white tin, the metal (Mehl et al., arXiv:2010.07168), and r²SCAN makes that 0.13. So a metal's formation energy can be about 0.1 eV too high for each Sn atom, as our fit to measured intermetallics also finds, with a wide scatter. That changes its energy above competing phases only as far as elemental Sn is one of those competing phases.", "In our tests r²SCAN made most magnetic metals' net moments too large, a few by over half. A weak moment can be several times too large, and even a large one may not be real."], "structure": {"cell": {"a": 6.04}, "sites": [["Fe", "8c", 0.25, 0.25, 0.25], ["V", "4a", 0, 0, 0], ["Sn", "4b", 0.5, 0.5, 0.5]], "relaxed_in": "r²SCAN", "starting_structure": "a measured one from the Crystallography Open Database", "before_relaxation": {"space_group": "Fm-3m", "cell": {"a": 5.959}, "sites": [["Fe", "8c", 0.25, 0.25, 0.25], ["V", "4a", 0, 0, 0], ["Sn", "4b", 0.5, 0.5, 0.5]]}}, "values": {"volume_Å3_per_atom": 13.77, "density_g_per_cm3": 8.48, "formation_energy_eV_per_atom": 0.046, "cohesive_energy_eV_per_atom": 4.25, "band_gap_eV": 0.0, "magnetic_order": "antiferromagnetic", "net_spin_moment_μB_per_formula_unit": 0.0, "largest_atomic_spin_moment_μB": 2.22}, "measured": ["Measured at an unlisted temperature: a = 5.959 Å (Buschow et al., Journal of Magnetism and Magnetic Materials 38, 1, 1983; COD 1523356). The relaxed volume is 4.1% larger."], "notes_on_the_results": {"notes": ["Relaxed Fe₂VSn: space group Fm-3m, 4 atoms in the primitive cell, 13.77 Å³ per atom, 8.48 g/cm³", "Neighbours: Fe has 4 V at 2.62 Å, 4 Sn at 2.62 Å and 6 Fe at 3.02 Å. V has 8 Fe at 2.62 Å and 6 Sn at 3.02 Å. Sn has 8 Fe at 2.62 Å and 6 V at 3.02 Å.", "Formation energy: 0.046 eV per atom, from ferromagnetic bcc Fe (space group Im-3m), bcc V (space group Im-3m) and grey Sn (space group Fd-3m).", "Cohesive energy: 4.25 eV per atom, from free atoms. The elements' own are Fe 4.66, V 4.65, Sn 3.22. These all leave out spin–orbit coupling, which usually lowers a free atom's energy more than a bound one's, and so would probably lower the crystal's cohesive energy by up to about 0.12 eV per atom.", "Magnetism: antiferromagnetic, with no net moment. Spins are opposed in 1/3 of the Fe–Fe pairs at 3.02 Å and in 2/3 at 4.27 Å. The spins form alternating (100) layers, 3.0 Å apart. The moments within atomic spheres, whose radii are about 0.4 of each atom's shortest bond and so grow with it, are Fe ±2.22 μB.", "This is the lowest state found from nine collinear starts. On the structure relaxed from parallel spins, rougher runs with fewer k-points give the states these energies in meV per Fe, by the share of pairs that are opposed: this order (1/3 of Fe–Fe at 3.05 Å), −85; half of Fe–Fe at 3.05 Å, −72; Fe opposed to V (all of Fe–V at 2.64 Å and none of Fe–Fe at 3.05 Å) (1.4 μB on V), 0. With each relaxed and with the full k-points, this state lies 96 meV per Fe below the state that parallel spins led to. Some spins of a parallel start turned over by themselves, so there is no relaxed parallel state to compare with. The list leaves out further states, from +72 up.", "This order strains the crystal by up to 1.8%, which is averaged out in the structure above.", "Band gap (r²SCAN): none, so it is a metal. The density of states at the Fermi level, averaged over about 0.1 eV, is 0.49 per eV per atom."]}, "run_times": {"this_calculation": ["VASP, r²SCAN single point, 12 runs (light settings): from 48 s (4 atoms, 432 k-points, spin-polarised) to 91 min (8 atoms, 216 k-points, spin-polarised) on 4 vCPUs (AMD EPYC), summing to 4.8 h.", "VASP, r²SCAN single point (8 atoms, 400 k-points, spin-polarised): 65 min on 16 vCPUs (AMD EPYC).", "The learned potential PET-OMat, finite-difference Hessian to precondition DFT's relaxation, 4 runs: from 6 s (4 atoms) to 17 s (8 atoms) on 4 vCPUs, summing to 46 s.", "VASP, r²SCAN relaxation (4 atoms, 7×7×7 k-mesh, spin-polarised, 3 steps): 3.6 min on 4 vCPUs (AMD EPYC).", "VASP, r²SCAN relaxation, 3 runs (spin-polarised): from 1.8 min (4 atoms, 2,000 k-points, 1 step) to 44 min (8 atoms, 245 k-points, 5 steps) on 16 vCPUs (AMD EPYC), summing to 82 min.", "VASP, r²SCAN single point with band energies (8 atoms, 400 k-points, bands at 123 k-points, spin-polarised): 16 min on 16 vCPUs (AMD EPYC).", "Together these used 63 vCPU-hours."]}}